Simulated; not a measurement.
{"formula": "Ta2O5", "space_group": "C2/c", "property": "point defect", "of": {"defect": "interstitial Ru"}, "method": {"name": "r²SCAN supercell at one k-point, searched from several starting structures in PBEsol, corrected for its size, and set against HSE06's band edges, with the energies of the states that are stable or nearly so from a larger supercell of 168 atoms", "program": "VASP 6.6.1, with our DFT code for the band edges and the permittivity, and pydefect 0.10.1 for the correction", "known_error": "Twenty-nine levels of Ti to Cu, nearly all in tetrahedral semiconductors, were 0.2 eV from measured ones on average, but both in gaps of over 3.5 eV were 0.8 too high; formation energies were 0.5 eV off for Schottky and Frenkel pairs, nearly all in halides, and a like calculation of neutral oxygen vacancies was 0.8 eV off; those tests had no larger supercell and no 4d or 5d guest."}, "notes": ["Charges from +4 to 0 were calculated, in a supercell of 70 atoms whose images lie 9.7 Å apart. There, at one mean-value k-point, away from Γ, VASP relaxed 32 defect structures with PBEsol, and then, with r²SCAN, the best at each charge that the defect held. A relaxation stops, often at its first step in the second functional, once it is predicted to gain under 4 meV more in the first or 8 meV in the second, and that gain is counted. One that runs out of steps may have up to 50 meV left. The size correction (after Kumagai and Oba) uses a static permittivity of 20 to 47 by axis.", "The remaining notes are on the crystal's structure and ground state.", "In a wide-gap oxide of Ti, V, Nb, Ta, Mo or W, the gap in r²SCAN is typically 0 to 15% below the measured edge of absorption, by our tests."], "caution": "Some of these results are doubtful; see the notes after them.", "values": {"host_band_gap_eV": 4.69, "stable_charges": [4, 3, 2, 1, 0], "further_charges_may_be_stable": true, "transition_levels": [{"charges": "+4/+3", "above_valence_band_eV": 1.85, "below_conduction_band_eV": 2.84}, {"charges": "+3/+2", "above_valence_band_eV": 2.15, "below_conduction_band_eV": 2.54}, {"charges": "+2/+1", "above_valence_band_eV": 3.91, "below_conduction_band_eV": 0.78, "kind": "electron localised at the defect"}, {"charges": "+1/0", "above_valence_band_eV": 4.04, "below_conduction_band_eV": 0.65}], "formation_energy_with_fermi_level_at_valence_band_top_eV": {"+4": -8.23, "+3": -6.38, "+2": -4.23, "+1": -0.32, "0": 3.71}, "formation_energy_with_fermi_level_in_mid_gap_eV": 0.46, "growth_for_these_energies": {"favours_the_defect": "most", "chemical_potentials_from_elements_at_0_K_eV": {"Ru": 0.0}, "in_equilibrium_with": ["elemental Ru"]}, "unpaired_electrons": {"+4": 2, "+3": 1, "+2": 0, "+1": 1, "0": 0}, "capture_of_a_carrier": {"charge_before": 3, "captures": "electron", "zero_phonon_line_eV": 2.54, "relaxation_energy_eV": 0.81, "mean_phonon_energy_meV": 64, "huang_rhys_factor": 12.6, "classical_barrier_to_nonradiative_capture_eV": 0.92, "emission_peak_if_radiative_eV": 1.73, "emission_width_at_300_K_eV": 0.59}}, "structure": {"cell": {"a": 12.82, "b": 4.867, "c": 5.534, "beta": 103.83}, "sites": [["Ta", "8f", 0.1403, 0.2463, 0.2653], ["O", "4e", 0, 0.1032, 0.25], ["O", "8f", 0.1103, 0.4452, 0.975], ["O", "8f", 0.2049, 0.0707, 0.6276]], "relaxed_in": "r²SCAN", "starting_structure": "a calculated one from the Open Quantum Materials Database"}, "ground_state": {"method": "r²SCAN", "program": "our DFT code", "energy_above_hull_meV_per_atom": 0, "magnetic_order": "none"}, "notes_on_the_results": {"notes": ["Aligned by the mean electrostatic potential, HSE06's valence-band top lies 0.72 eV below r²SCAN's, and its conduction-band bottom 0.33 eV above r²SCAN's, whose gap is 3.64 eV with the supercell's settings. These values leave out spin–orbit coupling, which narrows the ground state's gap by 0.04 eV. Unless it is said below, a deep level stays put while those edges move, so its depth changes by that edge's shift.", "With r²SCAN, VASP also relaxed the states that are stable or nearly so in a larger supercell, of 168 atoms whose images lie 12.8 Å apart, and corrected them likewise. That changed their energies by +0.27 eV at +4, +0.07 eV at +3, +0.06 eV at +2, +0.01 eV at +1, 0.00 eV at +1 with the electron trapped and +0.01 eV at 0. The results include those changes, while the structures, the relaxation that follows a capture and any other state's energy are the first cell's. Counting from the valence-band top, the first cell alone gave (+4/+3) at 2.05 eV; (+3/+2) at 2.16 eV; (+2/+1) at 3.97 eV; (+1/0) at 4.03 eV. A still larger cell might move (+4/+3) by up to as much again, either way.", "At the level (+2/+1) the electron is localised on a single Ru (one with 6 O neighbours). Its energy is taken from the orbital that it fills, in the distorted cell with that orbital empty, since r²SCAN would spread it out, and moves with the conduction-band bottom from r²SCAN to HSE06.", "At a charge of +2, it has 6 O at 2.05 to 2.10 Å. At a charge of +3, with one unpaired electron and 78% of the atoms' spin on one Ru, it has 6 O at 1.99 to 2.09 Å. At a charge of +4, with two unpaired electrons and 76% of the atoms' spin on one Ru, it has 6 O at 1.92 to 2.04 Å. At a charge of 0, it has 5 O at 2.01 to 2.29 Å. At a charge of +1 the defect has the localised electron. 65% of its orbital is on one Ru, with 18% in all on two O nearby. The Ru's 6 bonds to O, of 2.05 to 2.10 Å, lengthen by between 0.01 and 0.27 Å.", "At a charge of +3 the defect can capture an electron from the conduction-band bottom, which frees 2.54 eV. The atoms then move, by 3.1 amu^½ Å in mass-weighted distance, and give 0.81 eV to phonons, so the emission peaks at 1.73 eV. Of that relaxation, 0.28 eV is the correction for the cell's size, mostly for the ions' polarisation beyond it. The motion and its forces are only those within the cell. By the forces that set off that motion, the phonons' mean energy is 64 meV, and so the Huang–Rhys factor is 13. That makes the band 0.54 eV wide at half its height in the cold, and 0.59 eV at 300 K. The two states' parabolas cross 0.92 eV up, which is the classical barrier to capture without light. Any error in HSE06's gap passes into these energies. Stiff modes rule the phonons' mean energy, so the Huang–Rhys factor is a lower bound. This isn't the light of a transition within Ru's own d or f shells, which wasn't calculated. In our tests in GaN, this method's emission peaks were 0.15 to 0.9 eV too low.", "Where Ru has a partly filled d or f shell, its levels are less sure, since r²SCAN misplaces such a shell. No run was made at a negative charge, since the search stops where PBEsol shows no level of the defect's own for more electrons, so such a state isn't ruled out.", "With the Fermi level less than 2.13 eV above the valence-band top its energy is below zero, so it would form until it had pushed the Fermi level back.", "The size correction reaches 1.8 eV in the first supercell, so the energy at a charge of +4 is less sure. The charge +1 is stable by only 0.07 eV, which is within this method's error, so it may not be stable at all. No charge more positive than +4 was calculated, though it may reach one, so a level may be missing, and the formation energy too high. Each charge's spin was chosen at a k-point that splits degenerate levels, and in PBEsol unless another came close there, so a higher one may be the true one. Only its likeliest places were calculated, so a lower one may have been missed. Only the nearest neighbours are listed, so longer bonds may be left out. In such a compound of Ta, HSE06's gap may be too wide as well as too narrow, and the levels' depths err with it. The edges' error also passes into the formation energies of charged states, and of those with a shallow or localised carrier.", "The functionals r²SCAN, HSE06 and DD-RSH-CAM agree that this defect can turn positive (a donor level), but not on its charges: in r²SCAN and DD-RSH-CAM it is stable at a charge of +4, +3, +2, +1 and 0; in HSE06 at +4, +3, +2 and 0. A level counts here however deep it is, and needn't dope the crystal. Further charges may be stable in each. Of the levels that can be compared, (+3/+2) differs most: r²SCAN, HSE06 and DD-RSH-CAM put it 46%, 45% and 51% of the way up their gaps, and differ by 6% of the gap. These results aren't independent: each hybrid starts from r²SCAN's structures and spins and tries no other charge, and r²SCAN takes HSE06's band edges.", "Across a series of dopants between the atoms in this crystal, r²SCAN, HSE06 and DD-RSH-CAM mostly agree on the trend of the levels that all three give as values. Among 7 dopants, 13 pairs of those levels have the same charges and lie at least 5% of the gap apart in some functional, and all three put 11 of these pairs in the same order. That leaves out any level that one of them doesn't settle, on which they may agree less. On whether a dopant can turn positive, negative, both or neither anywhere in the gap, they agree for 6 of the 6 whose stable charges all three give."]}, "run_times": {"this_property": ["Our DFT code, r²SCAN single point (14 atoms, 60 k-points): 4 s on 4 vCPUs (AMD EPYC).", "Our DFT code, HSE06 single point with band energies (14 atoms, 36 k-points, bands at 7 k-points): 61 s on 16 vCPUs (AMD EPYC).", "Our DFT code, r²SCAN single point with band energies (14 atoms, 120 k-points, bands at 4 k-points): 8 s on 4 vCPUs (AMD EPYC).", "Our DFT code, r²SCAN DFPT Γ-point phonons, permittivity and Born charges with their ground state (14 atoms, 60 k-points, further k-points of its own for the field's response): 23 s on 16 vCPUs (AMD EPYC).", "pydefect, finite-size charge corrections, 40 runs: 2 to 8 s each on 4 vCPUs, summing to 1.7 min.", "Its runs, timed or not, include those on the perfect crystal, and any on an element, but not those behind its hull of competing phases."]}}